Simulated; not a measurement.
{"formula": "SrY2Rh9", "space_group": "R-3m", "property": "optical response and colour of a metal", "method": {"name": "r²SCAN", "program": "dft", "known_error": "In our tests on 21 metals, its reflectance near 633 nm missed the measured one by 4 percentage points in the median, but by 19 to 28 in copper, TiN and AuAl₂, and in an earlier test by 38 in VN."}, "notes": ["The spectrum is that of independent particles, without local fields or spin–orbit coupling. The free electrons' damping isn't calculated, but taken as 0.1 eV. The transitions between bands are smeared by 0.1 eV, and their lifetimes, which would smooth peaks and dips, are left out.", "A reflectance is a flat surface's at normal incidence, and the colour is that of its mirror reflection in daylight. They and ε are means over polarisations. The film is free-standing and has that mean ε, and the sunlight is AM1.5G. The sphere is far smaller than the wavelength, and a value for a range is a mean over photon energy.", "The lowest plasmon is taken as the first energy at which ε₁ rises through zero with an ε₂ under 2, or under 5 if that zero is sharp. The strongest peak of energy loss can lie far higher. Over 8 eV ε₁ often grazes zero, so the plasmon can be many eV wide, and another zero could have counted. Its energy hasn't been tested against measurement."], "structure": {"cell": {"a": 5.282, "c": 25.943}, "sites": [["Sr", "3a", 0, 0, 0], ["Y", "6c", 0, 0, 0.1385], ["Rh", "3b", 0, 0, 0.5], ["Rh", "6c", 0, 0, 0.3325], ["Rh", "18h", 0.167, 0.833, 0.2504]], "relaxed_in": "r²SCAN", "starting_structure": "a calculated one from the Alexandria database"}, "values": {"unscreened_plasma_energy_of_free_electrons_eV": 3.58, "least_unscreened_plasma_energy_over_polarisations_eV": 3.06, "polarisation_of_plasmon_and_onset": "across c", "lowest_plasmon_eV": 9.8, "interband_onset_eV": null, "reflectance_percent": {"450 nm": 60, "550 nm": 67, "633 nm": 69, "650 nm": 68}, "permittivity_at_633_nm": {"ε1": -14, "ε2": 29}, "interband_ε2": {"0.5 eV": 96, "0.75 eV": 70, "1 eV": 55, "1.25 eV": 48, "1.5 eV": 41, "2 eV": 28, "3 eV": 15, "5 eV": 6.0}, "plasmonic_quality_−ε1/ε2_at_633_nm": 0.46, "colour_CIELAB": {"L*": 85, "a*": 0, "b*": 5, "C*": 5}, "sunlight_absorbed_by_an_opaque_piece_percent": 32, "daylight_through_a_10_nm_film_percent": 18, "width_of_hyperbolic_range_eV": 0.0, "absorption_of_a_small_sphere_in_water_um2_per_um3": {"400 to 700 nm": 13, "700 to 1350 nm": 3.3}, "mean_interband_ε2_from_800_to_2500_nm": 58}, "ground_state": {"method": "r²SCAN", "program": "dft", "energy_above_hull_meV_per_atom": 0, "magnetic_order": "none"}, "notes_on_the_results": {"notes": ["The free electrons' plasma energy is 3.58 eV (3.8 across c and 3.1 along c). The plasmon is given for light polarised across c, where the crystal conducts best. With the transitions between bands, the lowest plasmon lies at 9.80 eV, where that polarisation's ε₁ rises through zero and ε₂, with the free electrons' part, is 1.1.", "For light polarised across c, the ε₂ of the transitions between bands is already over 1 at 0.3 eV, the lowest energy that is looked at, so no onset is given. A clear window, in which it stays under 1 just above the plasmon, is looked for only where the plasmon lies under 5 eV.", "At 633 nm, depending on the polarisation, it reflects 66% across c and 74% along c, a contrast of 8 points.", "The absorption of a small sphere of it in water has no strong, clear peak between 0.5 and 5 eV, but rises to 89 μm² per μm³ by 5 eV. The sphere's plasmon needs ε₁ near −3.5 and a small ε₂.", "From 0.83 eV to 1.14 eV, ε₁ is negative for one polarisation and positive for another. But to count as hyperbolic it has to be larger in size than ε₂ in both, and no such range is 0.05 eV wide. Within that stretch it comes nearest at 0.96 eV, where ε is −17 + 53i across c and 12 + 66i along c."]}, "run_times": {"this_property": ["r²SCAN single point with independent-particle optics (12 atoms, 256 k-points, 217 bands, k·p interpolation between the k-points): 2.3 min on 4 vCPUs (AMD EPYC)."]}}